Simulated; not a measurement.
{"formula": "V5Ru6As", "space_group": "Immm", "property": "Mössbauer parameters", "of": {"nucleus": "99Ru"}, "method": {"name": "r²SCAN", "program": "dft", "known_error": "In our tests its isomer shifts missed 11 measured ones by 0.06 mm/s on average, of a range of 1.9."}, "notes": ["The parameters are for atoms at rest. Velocities are for the γ ray of 89.4 keV. The coupling is eQVzz, for the excited level's tabulated quadrupole moment Q of +231 mb (Stone, IAEA, INDC(NDS)-0833, 2021). A site's number counts its element's sites in the structure's order.", "The hyperfine field rests on the calculated magnetic order, leaves out its orbital and dipolar parts, which can be as large, and isn't given as a value. In our tests on two oxides, with parallel spins, it was 0.9 and 2.9 times the measured one.", "The isomer shift is against Ru metal, from the density at the nucleus by a straight line that is fitted to the measured shifts of 11 sites. Four of those are complex ions, which we calculated in salts of our own choice. We haven't compared this nucleus's calculated couplings with measured ones.", "The gradients are those of the magnetic state, whose order, uneven filling of the orbitals or slight distortion can give a site a gradient or an asymmetry that the structure's symmetry forbids.", "The remaining notes are on the crystal's structure and ground state.", "r²SCAN can give a metal moments that are too large, or that the real one lacks, and can choose the wrong order."], "caution": "The crystal's structure or ground state is in some doubt; see the notes after the results.", "values": {"sites": {"Ru1": {"isomer_shift_mm_per_s": -0.13, "quadrupole_coupling_mm_per_s": 0.1, "Vzz_1e21_V_per_m2": 1.31, "asymmetry": 0.08, "Vzz_axis": "along a", "contact_hyperfine_field_T": null}, "Ru2": {"isomer_shift_mm_per_s": -0.05, "quadrupole_coupling_mm_per_s": 0.41, "Vzz_1e21_V_per_m2": 5.33, "asymmetry": 0.27, "Vzz_axis": "at 36° to its shortest bond (to V)", "contact_hyperfine_field_T": null}}, "mean_isomer_shift_mm_per_s": -0.07}, "structure": {"cell": {"a": 4.114, "b": 6.377, "c": 12.301}, "sites": [["V", "2a", 0, 0, 0], ["V", "4i", 0, 0, 0.3174], ["V", "4j", 0.5, 0, 0.1464], ["Ru", "4h", 0, 0.2249, 0.5], ["Ru", "8l", 0, 0.2644, 0.1682], ["As", "2d", 0.5, 0, 0.5]], "relaxed_in": "r²SCAN", "starting_structure": "a calculated one from the Alexandria database"}, "ground_state": {"method": "r²SCAN", "program": "dft", "energy_above_hull_meV_per_atom": 45, "magnetic_order": "antiferromagnetic", "kind_of_order_is_decided_in_this_method": false}, "notes_on_the_results": {"notes": ["At Ru1 the calculation gives a contact hyperfine field of zero.", "At Ru2 the calculation gives a contact hyperfine field of size 0.2 T.", "By Löwdin's projections, Ru1's d orbitals hold 7.44 electrons, and dxy + dx²−y² − (dxz + dyz)/2 − dz² is +0.03, with z along the axis of Vzz; Ru2's d orbitals hold 7.38 electrons, and dxy + dx²−y² − (dxz + dyz)/2 − dz² is +0.03, with z along the axis of Vzz. These counts move charge from anions to cations, so they compare only between sites with like neighbours, and to about 0.03 electron. A positive imbalance makes Vzz more positive, but uneven p orbitals, which aren't counted, often outweigh it.", "The remaining notes are on the crystal's structure and ground state.", "The magnetic order is undecided, since the lowest states are too close to rank with confidence."]}, "run_times": {"this_property": ["r²SCAN single point with electric field gradients, 2 runs (24 atoms, spin-polarised): 2.0 min (288 k-points) and 3.9 min (576 k-points) on 16 vCPUs (AMD EPYC).", "r²SCAN single point (24 atoms, 288 k-points, spin-polarised): 2.6 min on 16 vCPUs (AMD EPYC).", "Together these used 2.3 vCPU-hours."]}}